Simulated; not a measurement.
{"material": "amorphous Si₆₃Ca₃₇ oxynitride with 48% N", "nominal_atomic_percent": {"Ca": 15.99, "N": 27.26, "O": 29.53, "Si": 27.22}, "how_its_cells_were_made": "The learned potential PET-MAD-S 1.6 cooled 6 melts of about 100 atoms (starting temperature 4000 to 4300 K) at 88 to 94 K/ps, with its pressure corrected to DFT's, to 45% of their starting temperature, and then to 300 K in a few ps. VASP, in r²SCAN+rVV10 without spin, then relaxed each glass's atoms and volume at 0 K. Springs kept the hot anions from pairing. So fast a quench leaves more disorder than a real glass has, and the composition may really crystallise or unmix.", "cell": "Number 1 of 6. One cell's values scatter about the glass's.", "atoms_in_the_cell": {"Ca": 16, "N": 28, "O": 30, "Si": 28}, "structure": {"method": "A learned potential's quench, last relaxed in r²SCAN+rVV10 by our DFT code.", "cubic_cell_side_angstrom": 10.919, "positions_angstrom": {"Ca": [[10.02, 9.29, 5.37], [5.11, 6.23, 4.69], [1.14, 9.99, 10.53], [4.49, 4.38, 9.02], [5.39, 2.24, 6.38], [9.15, 6.38, 2.59], [1.62, 6.7, 3.5], [7.95, 9.83, 0.97], [0.01, 5.18, 6.81], [2.22, 3.14, 4.53], [1.94, 10.52, 6.9], [3.89, 1.05, 9.97], [6.74, 9.76, 4.17], [10.73, 1.65, 2.31], [9.31, 10.9, 8.27], [4.23, 8.37, 1.36]], "N": [[7.14, 3.83, 7.26], [7.29, 6.44, 5.82], [0.39, 3.65, 10.66], [6.4, 7.55, 0.26], [2.59, 9.8, 4.61], [3.37, 7.9, 9.89], [8.27, 1.97, 9.14], [2.21, 1.34, 3.02], [3.56, 8.46, 6.89], [6.87, 2.57, 2.35], [7.5, 7.05, 8.58], [10.66, 2.38, 4.49], [7.0, 5.15, 2.05], [5.25, 10.41, 5.96], [8.66, 3.32, 0.37], [10.3, 8.54, 0.94], [6.77, 1.07, 10.88], [9.46, 4.09, 2.76], [2.46, 3.85, 1.66], [2.51, 2.69, 9.02], [6.39, 4.07, 4.76], [4.4, 1.79, 1.17], [9.27, 5.98, 10.81], [5.62, 9.09, 8.62], [9.28, 4.54, 8.78], [0.57, 7.11, 9.5], [7.77, 9.17, 6.59], [0.63, 6.07, 1.29]], "O": [[4.53, 4.11, 3.07], [0.37, 10.33, 2.99], [9.65, 7.31, 7.17], [2.55, 9.77, 1.74], [3.58, 6.4, 2.39], [5.35, 2.25, 8.81], [8.01, 9.4, 9.75], [1.03, 7.43, 6.76], [3.04, 10.27, 8.88], [0.25, 1.07, 9.34], [10.64, 7.86, 3.66], [0.53, 4.93, 4.52], [4.93, 8.4, 4.23], [9.46, 2.34, 6.99], [10.81, 0.33, 6.27], [6.83, 5.06, 10.12], [0.1, 9.43, 8.22], [8.83, 9.48, 3.12], [2.47, 5.35, 10.42], [2.99, 1.49, 6.42], [3.68, 3.83, 6.86], [1.83, 1.48, 0.38], [9.38, 0.72, 0.69], [6.83, 0.42, 7.86], [4.81, 5.1, 0.55], [6.16, 10.76, 2.24], [9.13, 4.56, 5.47], [2.68, 6.08, 8.03], [2.94, 6.25, 5.35], [1.0, 3.0, 6.75]], "Si": [[8.11, 3.73, 1.88], [2.58, 2.73, 7.36], [4.08, 9.32, 5.31], [1.4, 4.74, 0.62], [10.14, 3.97, 4.26], [7.93, 7.5, 6.96], [6.67, 1.41, 9.17], [2.29, 6.7, 9.54], [10.66, 7.03, 0.2], [10.72, 1.92, 6.08], [6.31, 5.85, 0.57], [9.77, 4.31, 10.45], [2.66, 7.04, 6.69], [7.47, 4.74, 5.86], [6.31, 9.91, 7.19], [8.15, 5.76, 9.41], [6.15, 3.9, 3.17], [2.85, 2.05, 1.65], [5.95, 1.3, 1.51], [3.91, 8.9, 8.62], [6.84, 8.28, 9.62], [2.12, 10.52, 3.14], [0.03, 7.87, 8.04], [8.41, 1.73, 10.83], [8.49, 3.21, 7.98], [10.33, 9.04, 2.56], [3.81, 4.91, 1.83], [1.16, 2.24, 9.93]]}}, "density": {"method": "The volume that VASP's r²SCAN+rVV10 gave after the learned potential's quench.", "known_error": "It was 4% from the measured density (root mean square) in 45 oxide glasses and dense films.", "g_per_cm3": 2.93}, "thermal_conductivity": {"method": "Calculated by the harmonic theory of Allen and Feldman, in r²SCAN+rVV10 without spin, by our plane-wave PAW DFT code. That relaxed the cell's atoms again at its volume, to 0.003 eV/Å, and found its force constants by perturbation theory, at 500 eV and Γ. They were interpolated to 4×4×4 wavevectors, with the long-ranged forces of the Born charges. A mode's diffusivity sums its couplings to the others by the heat flux, and we gave that sum's delta function a Gaussian's standard deviation of 1.4 meV, which is four spacings of the lower half of the modes. The modes have Bose–Einstein statistics, and the structure is frozen at every temperature. Anharmonicity, the long free paths of sound waves, any electrons' heat and a film's interfaces are left out.", "known_error": "It usually reads low, and it failed its check on films. For about 55 bulk oxide glasses at room temperature, it gave a median 0.8 of the measured value, and 0.65 to 1.1 for eight in ten. About a quarter of those were measured as diffusivities, which we multiplied by our own heat capacities. For 19 oxide and nitride films the median was 0.8 too, but that range was 0.5 to 1.6, and it predicted the changes between one laboratory's films no better than assuming none. In–Zn and In–Ga–Zn oxides read 0.45 to 0.75, and no oxide of Hf or Zr could be checked. Other temperatures are nearly unchecked, and the cold values can be much lower still, as Si₃N₄'s was at 100 K.", "cautions": ["Some of these results are doubtful; see the notes after them."], "at_300_k_w_per_m_k": 0.941, "along_x_y_and_z_at_300_k_w_per_m_k": [1.04, 0.874, 0.913], "by_temperature_w_per_m_k": {"100 K": 0.44, "150 K": 0.635, "200 K": 0.771, "250 K": 0.869, "300 K": 0.941, "400 K": 1.04, "500 K": 1.09, "600 K": 1.13}, "notes_on_the_results": {"cautions": ["In this cell, some interpolated modes away from Γ are imaginary, and are left out."]}}, "dielectric_response": {"method": "Perturbation theory in r²SCAN+rVV10 by our DFT code, on a shifted 2×2×2 mesh, with the ions' part from the harmonic modes at Γ. One soft mode can dominate that part in a cell.", "known_error": "These weren't themselves checked against measurements. In 356 oxide cells both constants were a median 2% above those of a method in VASP, whose static constant erred by about 25% against measured oxides. That one was 1.6 to 1.8 times too high for five of nine films with much La or Zr, and only 0.4 to 0.6 of the four highest measured constants, those of Nb₂O₅, SrTa₂O₆, LaLuO₃ and a bismuth borate.", "electronic_dielectric_constant": 3.37, "static_dielectric_constant": 11.2, "mean_born_charges_e": {"Ca": 2.42, "N": -2.32, "O": -1.99, "Si": 3.07}}, "run_times": ["r²SCAN+rVV10 relaxation, perturbation theory with a field and Allen–Feldman sums in our DFT code (102 atoms): 375 s on 16 vCPUs (AMD EPYC)."]}